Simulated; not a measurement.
{"property": "formation energy and charge levels of a defect in a 2D semiconductor or insulator", "host": "monolayer MoS₂ (2H) under 2% biaxial compression", "formula": "MoS2", "defect": "the atoms of NH on a site of S", "symbol": "NH_S", "series": ["Groups on a site of S, in monolayer MoS₂ under 2% biaxial compression, with what is put in changing", "NH_S in monolayer MoS₂, with the biaxial strain changing"], "method": "Plane-wave PAW DFT in our DFT code, on a free-standing monolayer that repeats only in its plane, with no symmetry and no vibrations. r²SCAN+rVV10 made 67 rough relaxations in a cell of 48 sites at one k-point, from different sites, remade bonds, random moves and net spins, and from the lowest neutral shapes among 120 relaxations in a learned potential. The search had no starts from the learned potential PET-MAD. In 3,051 other cases its starts gave a neutral form over 0.1 eV (4% of a typical gap) below the other first starts' in 1.0%, and such a form of another defect in 2.4%. That test covered only neutral states. r²SCAN+rVV10 relaxed the lowest few at each charge in the main cell of 108 sites at Γ, and HSE06, which has no dispersion here, relaxed the lowest few of those, and each charge's shape at the next. r²SCAN+rVV10 also tried HSE06's lowest. rev-vdW-DF2 relaxed only r²SCAN+rVV10's lowest, or failing that HSE06's. Each of these three functionals has its own lattice, which is strained and held. Forces were brought under 0.025 eV/Å. The charges from −2 to +2 were tried. The screened hybrid is a single point on HSE06's structure. It is r²SCAN with a share of exact exchange that follows the sheet's calculated screening, from 6% at short range to 100% at long range. Spin–orbit coupling is only in the values that name it, which are single points with any moment along the normal. Each listed charge's lowest state in the main cell was tested by our DFT code's search for lower electronic states. A charged cell is corrected to a lone defect by our own form of the dielectric-slab correction (after Komsa and others, Phys. Rev. X 4, 031044), with r²SCAN+rVV10's static polarisabilities and the far atoms' potentials.", "lab_check_and_known_error": "This kind missed its lab check for levels, sites and ionisation energies, and passed it for the type of doping. The levels were measured by tunnelling in Mo and W dichalcogenides on substrates, while these sheets are free, and are themselves uncertain by 0.1 to 0.35 eV. With spin–orbit shifts added, HSE06's one-electron levels missed 21 measured depths by 0.30 eV on average (14% of the gap, against a mark of 10%), mostly by being shallower, and ordered 87% of clearly different pairs rightly. Its charge transition levels missed 12 by 0.29 eV (15%), the screened hybrid's by 0.27 (14%), and both ordered only 55% rightly. HSE06 had the measured type of doping in 24 of 26 cases, and the site, shape or spin in 10 of 14, some of them measured on thicker crystals, and two hosts' ionisation energies missed by 3% on average. Before doubtful measurements were set aside those were 25 of 29, 10 of 15 and, for three hosts, 6%. No formation energy was checked against a measurement. In r²SCAN+rVV10, and mostly in Mo and W dichalcogenides, a cell about twice as large moved formation energies and levels by 0.02 eV on average (under 1% of the mean energy or gap), though a shallow carrier's can move by 0.2. In that functional VASP repeated 49 formation energies to 0.02 eV on average (0.7% of their mean size), and 99 levels to under 0.01 eV (0.3% of the gap). In 59 cases from across this kind, a search with three times the starts found an HSE06 state that was over 0.1 eV lower (4% of a typical gap) at 10 of 195 charges, by up to 0.85 eV, though at none in a Mo or W dichalcogenide.", "definitions": "A defect counts as named while its guests stay near their sites and no other atom leaves its own by most of a bond. Other defects of the same atoms, such as swaps, weren't searched in full. Charge transition levels are thermodynamic, between the lowest shapes and spins found at each charge, and include the weakly screened energy of charging a sheet in vacuum. Of the band gaps, only the screened hybrid's and G₀W₀'s have that energy too, so a level just beyond another method's edge (a negative depth) can be inside a free sheet's gap. The screened hybrid's depths can be a few tenths of an eV too large, as its gap is mostly wider than G₀W₀'s and lacks spin–orbit coupling. A substrate or a dielectric would narrow the gap, and make donors and acceptors shallower. A carrier spreads over the cell if its mean weight on the outer half of the atoms is over 60% of that on all. A charge that is only such a carrier isn't counted, and a method that doesn't hold a charge has no value for its levels. A defect that is positive at mid-gap acts as a donor, and one that is negative as an acceptor, while a neutral one may still be a deep trap. There two charges are given where a level lies within 0.1 eV, and a neutral defect's spread carrier counts as given up. The screening length is 2π times the in-plane polarisability. One-electron levels are Kohn–Sham eigenvalues above that method's valence band, aligned by the far atoms with no charge correction. They're among the ten bands on either side of the last filled one, less those that spread over the cell. Without spin or spin–orbit coupling each holds two electrons. HSE06's solid reservoirs have r²SCAN+rVV10's cells, which are scaled to its own minimum unless they hold layers, chains or molecules. In a limit that is rich in one of the host's elements, the monolayer sets the other's, and no further compound is considered. A method in which the monolayer is unstable against its elements has no such limits. Heights count from the bent sheet, and nearest atoms are in Å from the defect's middle, with z along the normal. Moments are Hirshfeld's. A small v is a vacancy.", "notes": ["In r²SCAN+rVV10 the level to the charge +2 lies well inside the valence band, and isn't listed.", "At the charge +1, r²SCAN+rVV10 didn't hold a further hole at the defect.", "At the charge -1, r²SCAN+rVV10 didn't hold a further electron at the defect.", "At the charge -2, r²SCAN+rVV10 didn't hold a further electron at the defect."], "host_values": {"lattice_constants_Å": {"HSE06": [3.087], "r²SCAN+rVV10": [3.109], "rev-vdW-DF2": [3.107]}, "bonds_in_HSE06_Å": {"Mo–S": [2.37]}, "band_gap_eV": {"HSE06": 2.5, "screened hybrid": 3.01, "r²SCAN+rVV10": 2.03, "rev-vdW-DF2": 1.81, "r²SCAN+rVV10 with spin–orbit coupling": 1.92}, "valence_band_from_the_vacuum_eV": {"HSE06": -6.28, "screened hybrid": -6.58, "r²SCAN+rVV10": -6.1, "rev-vdW-DF2": -6.07, "r²SCAN+rVV10 with spin–orbit coupling": -6.03}, "static_screening_length_in_r²SCAN+rVV10_Å": 41.1, "formation_energy_eV_per_formula_unit": {"HSE06": -2.88, "r²SCAN+rVV10": -2.73, "rev-vdW-DF2": -2.64}}, "formation_energy_when_neutral_eV": {"from N₂ gas, H₂ gas and α-S": {"HSE06": 0.09, "r²SCAN+rVV10": -0.12, "rev-vdW-DF2": -0.04}, "on the two limits": "They are lower bounds, since a guest's own compounds with the host's elements may form first, which can raise them by several eV.", "Mo-rich, with N from N₂ gas and H from H₂ gas": {"HSE06": -1.35, "r²SCAN+rVV10": -1.48, "rev-vdW-DF2": -1.36}, "S-rich, with N from N₂ gas and H from H₂ gas": {"HSE06": 0.09, "r²SCAN+rVV10": -0.12, "rev-vdW-DF2": -0.04}}, "charge_with_the_Fermi_level_at_mid_gap": {"HSE06": "0", "screened hybrid": "0", "r²SCAN+rVV10": "0", "rev-vdW-DF2": "0"}, "charges_stable_within_the_gap": {"HSE06": [0], "screened hybrid": [0]}, "charge_transition_levels": [], "agreement_of_the_methods": "HSE06, r²SCAN+rVV10 and rev-vdW-DF2 all put the formation energy from the elements within 0.15 eV of zero. HSE06, screened hybrid, r²SCAN+rVV10 and rev-vdW-DF2 agree on its charge at mid-gap.", "states": [{"charge": 0, "method": "HSE06", "net_spin_μB": 0, "structure": "One N lies 0.51 Å inwards from a site of S, with 1 H at 1.01 Å and 3 Mo at 2.06 Å. One H lies 0.50 Å outwards from a site of S, with 1 N at 1.01 Å.", "Bader_charges_e": ["N -1.26", "H +0.41"], "one_electron_levels_in_the_gap_eV": {"HSE06": [], "r²SCAN+rVV10 with spin–orbit coupling": []}, "nearest_atoms": ["N 0.00 0.00 1.00", "H 0.00 0.00 2.01", "Mo -1.51 0.87 -0.10", "Mo 0.00 -1.74 -0.10", "Mo 1.51 0.87 -0.10", "S 0.00 0.00 -1.73", "S -1.51 2.62 1.51", "S -3.03 0.00 1.51", "S -1.51 -2.62 1.51", "S 1.51 -2.62 1.51", "S 3.02 0.00 1.51", "S 1.51 2.62 1.51"]}], "lowest_neutral_shapes_of_the_search": [{"method": "r²SCAN+rVV10, roughly, in the small cell", "above_the_lowest_eV": 0.0, "net_spin_μB": 0, "structure": "One N lies 0.50 Å inwards from a site of S, with 1 H at 1.02 Å and 3 Mo at 2.07 Å. One H lies 0.51 Å outwards from a site of S, with 1 N at 1.02 Å."}, {"method": "r²SCAN+rVV10, roughly, in the small cell", "above_the_lowest_eV": 2.39, "net_spin_μB": 0, "structure": "One N lies 0.56 Å inwards from a site of S, with 3 Mo at 2.00 (×2) and 2.01 Å. One H lies 1.27 Å beyond the sheet's outer plane of atoms, in line with a site of S along the normal, with 1 S at 1.35 Å."}], "run_times": ["r²SCAN+rVV10 single point in our DFT code (48 atoms): 12 s on 4 vCPUs (AMD EPYC).", "r²SCAN+rVV10 rough relaxations of the search, up to eight in turn, in our DFT code, 15 runs (49 atoms): 32 to 788 s each on 4 vCPUs (AMD EPYC 9755).", "relaxations with a learned potential, and not DFT (49 atoms): 6 s on one shared H100.", "r²SCAN+rVV10 single point in our DFT code, 3 runs (108 to 109 atoms): 78 to 112 s each on 16 vCPUs (AMD EPYC, AMD EPYC 9755, Intel Xeon).", "r²SCAN+rVV10 relaxation in our DFT code, 6 runs (109 atoms): 74 to 368 s each on 16 vCPUs (AMD EPYC 9755, Intel Xeon 6975P-C).", "HSE06 single point in our DFT code (108 atoms): 137 s on 16 vCPUs (AMD EPYC).", "HSE06 relaxation in our DFT code (109 atoms): 13 s on one H100.", "HSE06 search for a lower electronic state in our DFT code (109 atoms): 49 s on one H100.", "r²SCAN+rVV10 search for a lower electronic state in our DFT code (109 atoms): 570 s on 16 vCPUs (Intel Xeon 6975P-C).", "screened hybrid single point in our DFT code (108 atoms): 1,983 s on 16 vCPUs (Intel Xeon).", "screened hybrid single point with a search for a lower electronic state in our DFT code (109 atoms): 35 s on one H100.", "rev-vdW-DF2 single point in our DFT code (108 atoms): 53 s on 16 vCPUs (Intel Xeon).", "rev-vdW-DF2 relaxation with a search for a lower electronic state in our DFT code (109 atoms): 68 s on 16 vCPUs (Intel Xeon 6975P-C).", "r²SCAN+rVV10 spin–orbit single point in our DFT code (108 atoms): 14 s on one H100.", "r²SCAN+rVV10 spin–orbit single point with a search for a lower electronic state in our DFT code (109 atoms): 22 s on one H100."]}